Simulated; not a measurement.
{"film": "amorphous In–Ga–Zn oxide (In:Ga:Zn = 5:1:6)", "defect": "one H in an oxygen vacancy", "method": "Plane-wave PAW DFT in VASP 6.6.1, with the potentials In_d, Ga_d_GW, Zn, O and H, at 450 eV, in a periodic amorphous cell of about 72 metal atoms, made self-consistent at the one k-point (¼, ¼, ¼). Each run begins with a rough one in PBEsol, which in a charged cell gives a BRMIX warning, as it starts from neutral atoms. Every run is a single point at a structure that r²SCAN relaxed in our DFT code, in a cell that a learned potential had quenched. A defect's structure is a minimum from a search about one site. It needn't be the lowest there, nor its charge the stable one. The cell has one defect for about 100 O, and a uniform background cancels any charge. Its O are matched to the perfect film's by the least movement, which also names any vacant site, and a distance from the defect is from the nearest of that site and its H. r²SCAN and LAK are meta-GGAs, and HSE06 is a screened hybrid. A shift is a core electron's binding energy, as XPS sees it, less its element's mean in the perfect cell. An initial-state shift has no hole, and is that of the depth of r²SCAN's 1s level, for the metals too. A shift with the hole comes from the cost in total energy of taking an electron from one atom's O 1s, In 3d, Ga 2p or Zn 2p shell and out of the cell, while the valence electrons relax, without spin, and the atoms and the other core electrons are held. That cost less the 1s level's depth is set against its mean over eight O, or two atoms of that metal, drawn at random from the perfect cell, and the difference is added to the initial-state shift. A defect's cell is aligned with the perfect one on the levels of the half of the atoms that lie furthest from the defect. The atoms described are any hydroxyl's O, the nearest metal to any H on metal and, where electrons are trapped, the nearby metal or pair of metals whose spheres gain most s electrons in r²SCAN. Beside an H, those must also match the metals that hold the electrons in our DFT code. If that leaves no O or no metal, the most changed one is added, which is that within 4 Å whose 1s level the defect moves most, up or down. In, Ga and Zn count as bonded to O within 2.65, 2.35 and 2.5 Å, and to H within 2.45, 2.2 and 2.25, and H to O within 1.3.", "film's_making": "The film is modelled by 7 cubic, periodic and stoichiometric cells of 162 atoms, with no surface and no hydrogen of their own. A learned potential cooled each from a melt, at 10 K/ps from 1,900 to 700 K, at no pressure. 1 more of this film's cells was dropped for beginning to crystallise. r²SCAN relaxed the cells to zero pressure, though a cube keeps a shear stress of about 1 GPa, and aged them: it put a vacancy (neutral, and +2) or a proton at each O, or a hydride beside each metal atom, relaxed, undid that and relaxed again, and kept any form that was over 0.04 eV lower with no O–O or metal–metal bond. A wider search can still find lower ones. A sputtered or ALD film isn't made so, and its structure may differ.", "known_errors": "An initial-state shift can have the wrong sign beside a defect: in our first 450 or so defects, r²SCAN's hole added 0.4 to 1.0 eV at a hydroxyl, and took 0.3 to 1.0 eV from a metal with trapped electrons, 0.2 ± 0.1 from a hydride's metal and 0.1 ± 0.2 from an O beside a vacancy. Beside a charged defect that was alone, with no free carriers, the shifts would be roughly 0.2 eV higher for each positive charge and lower for each negative one, which can be 100% of them, and that isn't added. The few drawn atoms leave the zero of the shifts with a hole unsure by about 0.04 eV, or 8% of a shift of 0.5 eV. In five defects' cells, a cutoff of 600 eV or four k-points moved r²SCAN's shifts by at most 0.01 eV, or 2% of their mean size. Between gases, such shifts were within about 5% of those of PySCF with all electrons, though each metal had only two or three gases. No larger cell was tried, and no second code has repeated a film.", "lab_check": "Against hydroxyls' measured O 1s shifts in eight crystalline hydroxides and oxyhydroxides, r²SCAN's were 14% (0.16 eV) off on average, mostly too small, which passes our bar of 25%. LAK's and HSE06's were 12% off. In amorphous InGaZnO₄, ZnGa₂O₄ and ZnAl₂O₄, seven separations of O 1s from a metal's line, less the same in that metal's own oxide, were 92% (0.23 eV) off in r²SCAN, which misses that bar, though the sources themselves scatter by 0.1 to 0.3 eV. The shifts of metal–metal bonds in GaSe and InSe had the right sign and were 33% too small, but are too few for a test. No shift at a vacancy or a hydride was checked.", "series": "XPS shifts: single H atoms in oxygen vacancies in amorphous In–Ga–Zn oxide (In:Ga:Zn = 5:1:6)", "cell": {"name": "cell 2, site 145", "atoms_with_no_defect": "In30 Ga6 Zn36 O90", "side_Å": 12.76, "film's_density_g/cm³": 6.14}, "charge": "+1", "hydrogen_is": "H on metal", "metals_about_the_vacant_site_in_the_perfect_film": "In3", "atoms_within_4_Å_of_the_defect_or_described_below,_by_their_numbers_in_this_cell,_xyz_in_Å": "the vacant site: 0.46 0.02 -0.28; H 161: 0.00 0.00 0.00; In 3: 0.34 0.72 1.67; In 2: -1.35 -1.05 -1.27; O 141: 0.38 -1.38 -2.33; In 23: -0.19 2.20 -1.46; O 102: 0.06 2.65 0.54; O 115: -0.99 -2.64 0.18; O 118: -1.63 0.94 -2.14; O 103: 1.70 1.62 -2.33; O 79: 2.40 1.19 1.52; In 8: 2.35 -0.62 -2.44; O 119: 0.46 -1.36 2.63; O 122: -1.70 0.68 2.45; O 78: -3.03 -0.67 -0.03; In 21: 0.86 -2.97 1.13; Zn 39: 3.63 -0.21 0.92; Zn 44: -3.18 0.86 1.14; O 149: 4.00 -0.24 -1.04; O 85: 2.85 -2.22 1.55; Zn 41: -2.82 -2.45 0.87; In 17: 2.01 3.29 1.36", "about_this_form": ["A wider search in r²SCAN has since found a lower form at this site and charge."], "atoms": [{"line": "O 1s of atom 118", "is": "the most changed O within 4 Å", "neighbours_(and_how_many_O_each_metal_has)": "Ga at 1.85 Å (4 O), In at 2.03 Å (5 O), In at 2.18 Å (5 O)", "from_the_defect_Å": 2.85, "in_the_perfect_film": "Ga at 1.83 Å (4 O), In at 2.07 Å (5 O), In at 2.19 Å (6 O)", "moved_from_there_Å": 0.06, "initial-state_shift_in_r²SCAN_eV": 0.18, "of_which_the_change_from_the_perfect_film_eV": 0.44, "shift_with_the_hole_eV": {"r²SCAN": 0.33, "LAK": 0.36, "HSE06": 0.37}}, {"line": "In 3d of atom 3", "is": "the nearest metal to an H on metal", "neighbours": "O at 2.12, 2.18, 2.24, 2.26 and 2.30 Å; H at 1.85 Å; nearest metal In at 3.09 Å", "from_the_defect_Å": 1.85, "in_the_perfect_film": "O at 2.14, 2.14, 2.21, 2.21, 2.23 and 2.30 Å; nearest metal In at 3.08 Å", "moved_from_there_Å": 0.15, "initial-state_shift_in_r²SCAN_eV": 0.31, "of_which_the_change_from_the_perfect_film_eV": 0.36, "shift_with_the_hole_eV": {"r²SCAN": 0.14, "LAK": 0.15, "HSE06": 0.13}}], "other_atoms_within_4_Å": {"columns": "the atom (and its neighbours), its distance from the defect in Å, its initial-state shift in r²SCAN, and the change in that from the perfect film, in eV", "rows": ["In 2 (5 O and 1 H, was 6 O) 2.13 0.07 0.36", "O 141 (In2Zn) 2.49 -0.27 0.20", "In 23 (5 O) 2.56 0.48 0.58", "O 102 (In4) 2.71 0.37 0.36", "O 115 (In2Zn2) 2.82 0.04 0.03", "O 103 (In2GaZn) 2.88 0.76 0.12", "O 79 (In2Zn) 2.89 0.02 0.15", "In 8 (6 O, was 5 O) 2.94 0.32 0.13", "O 119 (In4) 3.00 0.67 0.01", "O 122 (In2GaZn) 3.06 0.48 0.11", "O 78 (In2Zn2) 3.10 -0.10 0.11", "In 21 (5 O) 3.29 0.16 0.06", "Zn 39 (4 O) 3.39 0.20 0.02", "Zn 44 (4 O) 3.49 -0.54 0.00", "O 149 (InZn3) 3.63 0.54 0.04", "O 85 (In3Zn) 3.74 0.78 0.04", "Zn 41 (4 O) 3.84 0.03 0.00", "In 17 (5 O) 3.97 0.17 0.12"]}, "initial-state_shifts_in_r²SCAN_of_the_cell's_89_O": {"mean_change_from_the_perfect_film_of_the_11_within_4_Å_eV": 0.15, "greatest_eV": {"here": 0.83, "at_the_same_sites_in_the_perfect_film": 0.74}, "number_over_+0.8_eV": {"here": 1, "at_the_same_sites_in_the_perfect_film": 0}}, "rough_addition_to_the_shifts_beside_the_defect_if_it_were_alone,_with_no_background_or_free_carriers,_as_a_point_charge_in_the_film's_calculated_static_permittivity_eV": 0.19, "mean_seconds_for_one_hole_on_16_vCPUs,_with_the_last_two_starting_from_r²SCAN's_orbitals": {"the start in PBEsol": 326, "r²SCAN": 454, "LAK": 631, "HSE06": 2469}, "run_times": ["r²SCAN ground state, with core levels and field gradients, in VASP, 2 runs (162 atoms): 599 to 1,227 s each on 16 vCPUs (AMD EPYC).", "single points with a core hole in r²SCAN, then LAK, then HSE06, in VASP, 2 runs (162 atoms): 2,938 to 4,828 s each on 16 vCPUs (AMD EPYC, Intel Xeon).", "LAK ground state, with core levels and field gradients, in VASP (162 atoms): 737 s on 16 vCPUs (Intel Xeon).", "HSE06 ground state, with core levels and field gradients, in VASP (162 atoms): 3,224 s on 16 vCPUs (AMD EPYC)."]}